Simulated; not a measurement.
{"formula": "K2Na3InCl6", "space_group": "C2/m", "property": "orbital make-up of the electronic states", "method": {"name": "r²SCAN+rVV10, with Löwdin's projections of the states", "program": "our DFT code", "known_error": "In our tests on 61 crystals, our DFT code and VASP agreed within 0.05 eV on a centre and 1 point on a share nine times in ten, but another choice of orbitals often changes a share by 10 to 60% of itself, and typically moves a centre by 0.1 eV, or by 0.3 for an early metal's d and 0.7 for a metal's p."}, "notes": ["Our DFT code projects the states on free atoms' orbitals, made orthogonal by Löwdin's method, and our own script averages over energy, so counts and shares are approximate.", "A shell's centre is the mean energy of the middle 80% of its filled states, over all its element's atoms, and its marks are the means around their 10% and 90% points. Its count includes its share of the bonds, so a formally empty shell has one too.", "Energies are from the valence-band top, and states are counted down to −17 eV. A shell may have gaps between its marks, so its centre is a mean and needn't be a level. Weight in a distant band can pull a mark far out, and the centre too.", "The shares of the highest filled and the lowest empty state are means over any states that are degenerate with them. Those within 0.3 eV can differ, since a flatter band nearby can outweigh that state.", "The rest of the states lies in shells that aren't named, such as most elements' outer s, or in no orbital, as between the atoms. Most metals' empty p shells aren't projected on, so their neighbours' counts and shares take in part of that weight.", "These states are calculated without spin–orbit coupling, which would split In 5p.", "The remaining notes are on the crystal's structure and ground state.", "The gap of a halide in r²SCAN+rVV10 is typically 25 to 35% too narrow, by our tests."], "structure": {"cell": {"a": 18.406, "b": 4.124, "c": 8.493, "beta": 105.6}, "sites": [["K", "4i", 0.3351, 0, 0.1723], ["Na", "2a", 0, 0, 0], ["Na", "4i", 0.3333, 0, 0.671], ["In", "2c", 0, 0, 0.5], ["Cl", "4i", 0.1613, 0, 0.0953], ["Cl", "4i", 0.1743, 0, 0.5637], ["Cl", "4i", 0.4918, 0, 0.7724]], "relaxed_in": "r²SCAN+rVV10", "starting_structure": "a calculated one from the Alexandria database"}, "values": {"filled_shells": {"K 3p": {"electrons_per_atom": 6.0, "centre_eV": -12.72, "lower_mark_eV": -12.8, "upper_mark_eV": -12.6}, "In 5s": {"electrons_per_atom": 1.9, "centre_eV": -2.13, "lower_mark_eV": -4.5, "upper_mark_eV": -0.1}, "In 5p": {"electrons_per_atom": 0.8, "centre_eV": null, "lower_mark_eV": null, "upper_mark_eV": -2.4}, "Cl 3p": {"electrons_per_atom": 5.7, "centre_eV": -2.47, "lower_mark_eV": -3.3, "upper_mark_eV": -2.0}}, "shares_within_0.3_eV_of_the_valence_band_top_percent": {"In 5s": 49, "Cl 3p": 47, "the rest": 3}, "shares_within_0.3_eV_of_the_conduction_band_bottom_percent": {"In 5p": 75, "Cl 3p": 14, "In 5s": 1, "the rest": 10}, "shares_of_the_highest_filled_state_percent": {"Cl 3p": 53, "In 5s": 45, "the rest": 2}, "shares_of_the_lowest_empty_state_percent": {"In 5p": 76, "Cl 3p": 14, "the rest": 10}}, "ground_state": {"method": "r²SCAN+rVV10", "program": "our DFT code", "energy_above_hull_meV_per_atom": 44, "magnetic_order": "none"}, "notes_on_the_results": {"notes": ["Part of In 5p lies far down, among the s bands, which pull its lower mark down to −14.7 eV, and can pull its centre too, which comes out at −4.91 eV, so neither is given as a value.", "The highest energy at which K 3p holds most of the states is −12.53 eV, and the next band begins 7.90 eV above that."]}, "run_times": {"this_property": ["Our DFT code, r²SCAN+rVV10 single point with density of states (12 atoms, 108 k-points, 1,372-point k-mesh for the density of states): 59 s on 16 vCPUs (Intel Xeon)."]}}